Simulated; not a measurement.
{"film": "Ru", "face": "Ru(0001)", "precursor": "Ru(C6H6)(tmm)", "co_reactants": ["chd"], "abbreviations": {"tmm": "trimethylenemethane, C4H6", "chd": "1,3-cyclohexadiene, C6H8", "C6H6": "benzene, C6H6"}, "about": "A calculated cycle of thermal atomic layer deposition (ALD), in growth on one face of the film itself, so it says nothing of nucleation on another material. Its values are calculated, and use a measurement only where they say so. The precursor and the process may never have been tried, and volatility wasn't calculated. * marks an adsorbed species, (g) a gas and (s) a solid. Formulas show which atoms are joined, and no multiple bonds.", "caveat": "In rev-vdW-DF2's tests of this slab with Cl, CO and an adatom, a finer k-mesh than the energies' moved an energy of adsorption by up to 0.01 eV (0.5%), a wider cell (where the site was the same) by 0.01 eV (0.6%), and more held layers by 0.07 eV (3.3%), where the percentages are of those energies' mean size.", "series": ["Thermal ALD on Ru(0001) with chd, in which the metal's precursor changes", "Thermal ALD on Ru(0001) from Ru(C6H6)(tmm), in which the co-reactant changes", "Thermal ALD from Ru(C6H6)(tmm) and chd, in which the film or its face changes"], "conditions": "Ru(C6H6)(tmm) at 10 Pa for 2 s, then chd at 100 Pa for 10 s, each followed by 5 s in vacuum.", "method": {"slab": "The slab was cut from the crystal at rev-vdW-DF2's lattice (a = 2.711, c = 4.276 Å), and is 6.4 Å thick, with its lowest 50% of atoms held.", "dft": "Plane-wave PAW DFT in our DFT code. Each adsorbed fragment and each step was calculated alone on a slab about 11 to 14 Å wide. Learned potentials proposed poses and paths, and rev-vdW-DF2 gave the structures and the adsorbates' harmonic vibrations. r²SCAN+rVV10, optB88-vdW and RPBE are single points on those. optB88-vdW is close kin to rev-vdW-DF2, so their agreement shows little. RPBE has no dispersion, and can leave a molecule unbound on those structures, which acts as a false barrier to its landing, so its kinetics means little for bulky precursors.", "network": "The steps were listed by rule: the loss of each ligand, the scissions of small fragments, chosen transfers of H and of ligands, and the ways to volatile products. A step outside that list may be faster. A metal complex or silane that any of our cycles doses is taken only in the pose in which it lands, even where a step makes it on the face. Some have a form that is lower by 0.2 to about 2 eV, so such a step can be far too slow. A larger ligand breaks down only by the one or two routes that a rough search with the learned potential PET-MAD found easiest, and takes H in one order. That choice matters: for one Ru precursor, adding other cycles' carbon fragments cut the growth 7 to 600 times, and the precursor's own deposition thousands of times.", "rates": "Harmonic transition-state theory, on the adsorbates' own modes less a saddle's lowest, with those under 50 cm⁻¹ raised to that, and ideal gases with their full entropy. There's no tunnelling, and equivalent paths count once. Diffusion and a molecule's landing in its adsorbed state are assumed to have no barrier. An atom joins or leaves a solid, with no barrier, as a bare adatom. On a flat face a lone one usually lies well above the solid, so the last ligand may leave more easily at a real step or island. A metal atom can also do so with one of the face's O, as at a kink, and in a further run with one halogen. Either can give etching, which may or may not be real. Where DFT's layers of a compound film's own elements, or of Al or Zn, gather into islands, atoms also pass straight between those and the solids, which can speed etching as well as growth, though a step's values are a lone adatom's. Other atoms first have to leave theirs.", "simulation": "Our own mean-field rate equations, with 15 sites a nm² and nothing fitted to measurements, ran from the clean face for up to 100 cycles. Residues can go on building up for thousands, so even a growth that isn't marked as still changing may later fall, or stop. By-products never return, one with a metal, Si or B but no C or H leaves no faster than its vapour pressure in that functional allows (where it isn't also a reactant, and the calculated solids and 100 Pa of O2 can make it up; RPBE's is often many powers of ten above the others', and can give false etching), and the face keeps its structure. In a cycle, residues stay on top and block the face, and a solid that their chemical potentials favour is only noted. The precursor was also run by itself, on the steps that all its cycles on this face share, and once more with its metal's carbides, nitrides, oxides and phosphides free to grow and one atomic layer of the film within reach. Any carbon of its own can also become graphite, with no barrier, in a third such run, and in no other. In those three its own O, and its N except on a nitride, are crowded as its other fragments are. No other solid has a surface of its own, so the model can miss the growth of an oxide that ends a real window. The cycles ended sooner only where they repeated exactly, or were very slow to integrate. Any others are marked as still changing if their deposit varied by over 5% plus 0.005 atoms a nm² in the last 30, unless they swing. A swing's mean can depend on the time steps. Bare foreign adatoms that are under 1e-20 a site name no solid, unless the face also holds islands of them, or bare carbon chains.", "crowding": "A fragment's binding weakens as in DFT's layers of it, or of one with the same two or more atoms other than H, and steeply beyond the densest, which a small cell can make too sharp for a large ligand. Any other, and NH3, is raised by the layer's spreading pressure times its van der Waals footprint, and if it's volatile by at most its binding. Any attraction in DFT's layers is left out, unless single atoms gather into islands. A gas with a calculated vapour pressure counts as volatile above 1e-4 Pa, a sharp switch that can itself start or stop the growth. Only this cycle's own layers lend their curves, so another cycle on this face may crowd the same fragment differently. A molecule that may lie on top of the layer takes almost no room, so one that evaporates slowly can pile up past a layer. A metal complex's saddle is raised as its reactants are, and any other by the mean of its two sides. There are no hydrogen bonds between unlike species, so NH3 and H2O are hindered too much. In 5678 of our rev-vdW-DF2 calculations of a fragment or a saddle in a layer of another, made after this rule was chosen, the mean rise was 0.52 eV, and 0.80 eV by this rule, whose mean error was 0.50 eV (77% of the rises' mean size). 40% of those layers were of O, CO, Cl or F, and 75% on pure metals. A full layer can jam, since a step's products need their whole size in it, which can give a false lack of growth. Growth can be very sensitive to those sizes: making one residue 7% smaller cut one cycle's a hundredfold, and giving fragments that differ only in H their own sizes, in place of one, moved some onsets by over 200 K, in several functionals alike. The model also assumes that H crowds only H, that bare metal atoms crowd only each other, that a co-reactant's own O, N, halogen, Si, B, Al or Zn species crowd only each other (but for O beside a halide or oxide precursor), and that all the rest crowd each other. In DFT's layers those groups do crowd each other. The assumption stands in for a real layer's defects and for reactions on top of it, so the groups' amounts can add up to more than a real face holds. One further run has a single group. Where a layer was calculated in two cells, and its lone fragment binds more strongly in the wider one than in the narrower, that gain is left out, as is any smaller repulsion."}, "checks_against_measurements": ["This model missed our pass mark against published processes (70% of each outcome right, and temperatures within 50 K, better than guessing their median and 75% in order). So did an earlier version, whose cases guided its changes. It ran at its own doses, on flat faces, and is fitted to no case, but wasn't built blind to any. Growth counted, self-limited or not, at any temperature that the paper tried, unless one foreign solid stayed favoured. The figures are rev-vdW-DF2's. Its new cases are too few for a pass. Of 6 processes that grew the metal, it grew it in 3, but all of those are just old cases with one more dose. In 6 that grew an oxide or a nitride, it grew no metal, but nothing else either. For 7 precursors, its temperatures of decomposition were a mean 219 K from the published ones (42% of the absolute temperature; +162 K with its sign), or 120 K (23%; +40 K) if their carbon can become graphite, against 85 K for guessing their median. Many of the published ones are only upper bounds, and one is disputed. On the old cases, which are no test of the changes, it grew the metal in 19 of the 24 that did (RPBE in 4, and rev-vdW-DF2 in 2 if every adsorbate crowds every other), and wrongly in 3 of the 11 that didn't. It was off by 78 K (16%; +58 K) in 18 lowest reported temperatures of growth, against 47 K for guessing, and by 267 K (50%; +255 K) in 8 of decomposition, or 126 K (24%; +37 K) with graphite, against 86 K. Temperatures outside 50 to 650 °C count as those ends, and without graphite 9 of the 15 precursors didn't decompose below 650 °C. Most of the processes that grew the metal burn the ligands of Ru, Rh or Ir, and none confirms the model's growth from a chloride, or of a silicide or an aluminide.", "Against the tabulated enthalpies of 26 whole reactions of 12 precursors (halides, carbonyls and RuO₄), for each molecule of precursor, the mean absolute error was 1.57 eV (47% of the mean size) in rev-vdW-DF2, 1.59 (47%) in r²SCAN+rVV10, 1.94 (57%) in optB88-vdW and 1.76 (52%) in RPBE. Every one was too far uphill in every method, so the methods' spread doesn't show this error. VASP repeated three of them in all but RPBE, and was a further 0.05 to 0.36 eV uphill (2% to 13% of the error). In rev-vdW-DF2, 93 differences between them of over 0.3 eV (5.1 on average) were 15% off, and 95% had the right sign. So rev-vdW-DF2 missed our pass mark (0.5 eV and 15%). For 3 that burn two precursors' ligands, the mean absolute error was 5.53 eV (8.9% of the mean size) in rev-vdW-DF2, 4.46 (7.1%) in r²SCAN+rVV10, 5.67 (9.1%) in optB88-vdW and 4.88 (7.8%) in RPBE. So rev-vdW-DF2 missed our pass mark (the same).", "Against 15 barriers of small molecules on Ru, Rh, Ir and NiAl, derived from measurements (three are those of functionals that match molecular beams, one of them RPBE), the mean absolute error was 0.41 eV (46% of the mean size) in rev-vdW-DF2, 0.50 (55%) in r²SCAN+rVV10, 0.35 (39%) in optB88-vdW and 0.16 (18%) in RPBE. On average rev-vdW-DF2 put the 7 from the gas 0.56 eV (77%) too low, the 5 splittings on the surface 0.29 eV (31%) too low and the 3 recombinations 0.28 eV (22%) too high. In rev-vdW-DF2, 29 differences between them of over 0.2 eV (0.87 on average) were 58% off, and 86% had the right sign. So rev-vdW-DF2 missed our pass mark (0.2 eV and 25%, with differences under 50% off and 85% right in sign). RPBE met it. Trends between faces are barely tested. No measured case had a halogen, a precursor or a large ligand, or was on Mo or a silicide.", "Against 9 binding energies of H, O and small molecules on Ru, Rh and Ir, derived from measurements, the mean absolute error was 0.33 eV (29% of the mean size) in rev-vdW-DF2, 0.49 (43%) in r²SCAN+rVV10, 0.33 (29%) in optB88-vdW and 0.29 (25%) in RPBE. In rev-vdW-DF2, all of them were too strong. RPBE's error is mostly that of NH₃ and two alkanes, which it binds too weakly or not at all. In rev-vdW-DF2, 7 differences between them of over 0.2 eV (0.61 on average) were 25% off, and 100% had the right sign. So rev-vdW-DF2 missed our pass mark (0.2 eV and 25%, with differences under 50% off and 85% right in sign). Trends between faces are barely tested. No measured case had a halogen, a precursor or a large ligand, or was on Mo or a compound."], "this_network": {"fragments": 67, "steps": {"with a saddle": 81, "with an estimated top": 2}, "layers": 8}, "how_steps_are_given": "Each functional's list is the reaction energy and the barrier (electronic, in eV), and log10 of the rate constant per second at 200, 300 and 400 °C. All are for the bare face, and count from reactants that lie apart, so crowding changes them. A rate is the constant times each reactant's coverage, and a landing's is for one site at its dose's pressure. The bonds and the prefactor are rev-vdW-DF2's, and the prefactor goes with the electronic barrier at 300 °C. The lists of fastest steps rank only scissions, chosen transfers and desorption, and not additions or most other reverse steps, which may be faster.", "cycle": {"simulation": "rev-vdW-DF2's at 325 °C", "outcome": "self-limited growth, with solid C favoured", "its last cycle's balance for each Ru atom, to two figures, without traces but with side reactions, which an endless supply of gas can make huge": "Ru(C6H6)(tmm)(g) + 5.6e+07 chd(g) → Ru(s) + 0.16 cyclo[CH2CH2CH2CH2CHCH](g) + 5.6e+07 C6H6(g) + 0.48 CH3CHCH2(g) + 1.7 C2H4(g) + 5.6e+07 H2(g) + 0.45 CH4(g)", "route": "One closed route along that cycle's net flows, for one unit of Ru. Others run beside it, so its net reaction needn't be the balance.", "net": {"reaction": "Ru(C6H6)(tmm)(g) + 17/6 chd(g) → Ru(s) + 23/6 C6H6(g) + 2 C2H4(g) + 11/6 H2(g)", "electronic energy, and free energy at 200, 300 and 400 °C with each gas at 1 bar, in eV": {"rev-vdW-DF2": [-1.72, -4.65, -5.16, -5.68], "r²SCAN+rVV10": [-1.49, -4.42, -4.93, -5.45], "optB88-vdW": [-1.93, -4.87, -5.38, -5.9], "RPBE": [-2.29, -5.22, -5.74, -6.25]}, "agreement": "The functionals agree on the sign at 300 °C, where they differ by up to 0.81 eV, or 15% of its mean size.", "by_other_methods": {"about": "Enthalpy at 298 K, partly from measurement. The gases and the solid's free atoms are in each method, in Gaussians, with rev-vdW-DF2's vibrations. The atoms condense by their elements' measured enthalpies of sublimation (CRC Handbook, 2000), and a compound forms from its elements in rev-vdW-DF2. It has no spin–orbit coupling, whose lowering of a heavy atom would put deposition further downhill. No rate or simulation uses it. Against the tabulated enthalpies of 12 reductions of gaseous halides and oxides by H₂, the mean absolute error was 0.46 eV (20% of the mean size) in ωB97M-V, 0.55 (23%) in ωB97M(2) and 0.35 (15%) in CCSD(T). So ωB97M-V missed our pass mark (0.5 eV and 15%). On the 26 reactions by which the slabs' methods were checked, the mean absolute error was 0.72 eV (21% of the mean size) in ωB97M-V, 0.85 (25%) in ωB97M(2) and 0.32 (9.4%) in CCSD(T). On the 3 that burn ligands, the mean absolute error was 1.68 eV (2.7% of the mean size) in ωB97M-V, 1.68 (2.7%) in ωB97M(2) and 0.32 (2.1%) in CCSD(T) (on the 1 that gave a value). No scored case had Rh or Ir.", "enthalpy_at_25_°C_eV": {"CCSD(T)": -1.61, "ωB97M-V": -2.31, "ωB97M(2)": -1.33}}}, "doses": [{"dose": "Ru(C6H6)(tmm)", "sum": "Ru(C6H6)(tmm)(g) → Ru(s) + C6H6(g) + CH2CC* + 1/3 CCHC* + 11/6 H2(g)", "steps": [{"step": "Ru(C6H6)(tmm)(g) → Ru(C6H6)(tmm)*", "rev-vdW-DF2": [-1.74, 0.0, 3.7, 3.7, 3.6], "r²SCAN+rVV10": [-2.09, 0.0, 3.7, 3.7, 3.6], "optB88-vdW": [-1.64, 0.0, 3.7, 3.7, 3.6], "RPBE": [0.19, 0.19, -2.0, -1.5, -1.1]}, {"step": "Ru(C6H6)(tmm)* → Ru(CH2C(CH)CH2)(C6H6)* + H*", "rev-vdW-DF2": [-2.59, 0.62, 7.4, 8.3, 8.9], "r²SCAN+rVV10": [-2.74, 0.66, 7.0, 7.9, 8.6], "optB88-vdW": [-2.54, 0.66, 7.0, 7.9, 8.6], "RPBE": [-2.11, 0.4, 9.7, 10.2, 10.5], "bonds_at_the_saddle": "C–H 1.51 Å", "log10_prefactor": 13.7}, {"step": "Ru(CH2C(CH)CH2)(C6H6)* → Ru(C6H6)* + CH2C(CH)CH2*", "rev-vdW-DF2": [0.04, 0.33, 9.6, 10.2, 10.6], "r²SCAN+rVV10": [-0.04, 0.32, 9.6, 10.2, 10.6], "optB88-vdW": [0.05, 0.33, 9.6, 10.2, 10.6], "RPBE": [-0.12, 0.29, 10.0, 10.5, 10.9], "bonds_at_the_saddle": "Ru–C 2.75 Å", "log10_prefactor": 13.1}, {"step": "Ru(C6H6)* → Ru* + C6H6*", "note": "Its top is the highest of several saddles.", "rev-vdW-DF2": [-0.42, 0.63, 5.4, 6.4, 7.1], "r²SCAN+rVV10": [-0.5, 0.64, 5.3, 6.4, 7.1], "optB88-vdW": [-0.25, 0.75, 4.1, 5.3, 6.2], "RPBE": [0.34, 1.38, -2.7, -0.2, 1.5], "bonds_at_the_saddle": "Ru–C 2.63 Å", "log10_prefactor": 11.9}, {"step": "C6H6* → C6H6(g)", "rev-vdW-DF2": [2.45, 2.45, -9.6, -5.1, -1.9], "r²SCAN+rVV10": [2.83, 2.83, -13.7, -8.5, -4.8], "optB88-vdW": [2.2, 2.2, -7.0, -2.9, -0.1], "RPBE": [0.64, 0.64, 9.6, 10.8, 11.6], "log10_prefactor": 16.4}, {"step": "CH2C(CH)CH2* → CH2C(C)CH2* + H*", "rev-vdW-DF2": [-0.33, 0.27, 11.1, 11.5, 11.8], "r²SCAN+rVV10": [-0.38, 0.26, 11.2, 11.6, 11.8], "optB88-vdW": [-0.29, 0.3, 10.7, 11.2, 11.5], "RPBE": [-0.29, 0.3, 10.7, 11.2, 11.5], "bonds_at_the_saddle": "C–H 1.59 Å", "log10_prefactor": 13.8}, {"step": "CH2C(C)CH2* → CH2C(C)CH* + H*", "rev-vdW-DF2": [0.1, 0.64, 7.6, 8.6, 9.3], "r²SCAN+rVV10": [0.06, 0.63, 7.7, 8.7, 9.4], "optB88-vdW": [0.21, 0.74, 6.5, 7.7, 8.5], "RPBE": [0.19, 0.72, 6.8, 7.9, 8.7], "bonds_at_the_saddle": "C–H 1.65 Å", "log10_prefactor": 14.2}, {"step": "CH2C(C)CH* → CH2CC* + CH*", "times": "1/3", "rev-vdW-DF2": [-0.5, 0.8, 5.6, 7.0, 8.0], "r²SCAN+rVV10": [-0.6, 0.85, 5.0, 6.5, 7.6], "optB88-vdW": [-0.48, 0.77, 5.9, 7.2, 8.2], "RPBE": [-0.49, 0.66, 7.0, 8.2, 9.0], "bonds_at_the_saddle": "C–C 1.87 Å", "log10_prefactor": 14.0}, {"step": "CH2C(C)CH* → CH2C(C)C* + H*", "times": "2/3", "rev-vdW-DF2": [0.2, 0.74, 6.7, 7.8, 8.6], "r²SCAN+rVV10": [0.14, 0.72, 6.9, 8.0, 8.8], "optB88-vdW": [0.31, 0.85, 5.5, 6.8, 7.8], "RPBE": [0.33, 0.88, 5.2, 6.6, 7.6], "bonds_at_the_saddle": "C–H 1.65 Å", "log10_prefactor": 14.3}, {"step": "CH2C(C)C* → CH2CC* + C*", "times": "2/3", "rev-vdW-DF2": [-0.64, 0.5, 8.3, 9.3, 9.9], "r²SCAN+rVV10": [-0.77, 0.55, 7.8, 8.8, 9.5], "optB88-vdW": [-0.68, 0.42, 9.2, 10.0, 10.5], "RPBE": [-0.7, 0.29, 10.6, 11.1, 11.5], "bonds_at_the_saddle": "C–C 1.89 Å", "log10_prefactor": 13.7}, {"step": "CH* + C* → CHC*", "times": "1/3", "rev-vdW-DF2": [0.3, 1.35, -1.4, 1.1, 2.9], "r²SCAN+rVV10": [0.41, 1.48, -2.8, 0.0, 1.9], "optB88-vdW": [0.32, 1.36, -1.5, 1.1, 2.8], "RPBE": [0.26, 1.31, -0.9, 1.5, 3.2], "bonds_at_the_saddle": "C–C 2.12 Å", "log10_prefactor": 13.0}, {"step": "CHC* + C* → CCHC*", "times": "1/3", "rev-vdW-DF2": [0.33, 1.23, 0.0, 2.3, 3.9], "r²SCAN+rVV10": [0.47, 1.34, -1.1, 1.4, 3.1], "optB88-vdW": [0.3, 1.25, -0.1, 2.2, 3.8], "RPBE": [0.27, 1.23, 0.1, 2.3, 3.9], "bonds_at_the_saddle": "C–C 1.90 Å", "log10_prefactor": 13.1}, {"step": "2 H* → H2*, with no saddle by assumption", "times": "11/6", "note": "Many starts of H2* fell apart as they relaxed on the learned potential PET-MAD, so the simulation lets it split and rejoin with no saddle, beside any path that has one. DFT didn't test that.", "reaction_energy_eV": {"rev-vdW-DF2": 0.71, "r²SCAN+rVV10": 0.77, "optB88-vdW": 0.67, "RPBE": 0.66}}, {"step": "H2* → H2(g)", "times": "11/6", "rev-vdW-DF2": [0.52, 0.52, 9.1, 9.9, 10.5], "r²SCAN+rVV10": [0.69, 0.69, 7.3, 8.5, 9.3], "optB88-vdW": [0.44, 0.44, 9.9, 10.6, 11.1], "RPBE": [0.28, 0.28, 11.6, 12.0, 12.3], "log10_prefactor": 14.5}, {"step": "Ru* → Ru(s)", "reaction_energy_eV": {"rev-vdW-DF2": -1.34, "r²SCAN+rVV10": -1.37, "optB88-vdW": -1.26, "RPBE": -1.24}}]}, {"dose": "chd", "sum": "17/6 chd(g) + CH2CC* + 1/3 CCHC* → 17/6 C6H6(g) + 2 C2H4(g)", "steps": [{"step": "chd(g) → chd*", "times": "17/6", "rev-vdW-DF2": [-2.48, 0.0, 5.0, 4.9, 4.9], "r²SCAN+rVV10": [-2.89, 0.0, 5.0, 4.9, 4.9], "optB88-vdW": [-2.29, 0.0, 5.0, 4.9, 4.9], "RPBE": [-0.72, 0.0, 5.0, 4.9, 4.9]}, {"step": "chd* → cyclo[CH2CHCHCHCHCH]* + H*", "times": "17/6", "rev-vdW-DF2": [-0.78, 0.02, 13.0, 13.1, 13.1], "r²SCAN+rVV10": [-0.83, 0.02, 13.0, 13.1, 13.1], "optB88-vdW": [-0.72, 0.09, 13.0, 13.1, 13.1], "RPBE": [-0.64, 0.1, 12.9, 12.9, 13.0], "bonds_at_the_saddle": "C–H 1.39 Å", "log10_prefactor": 13.2}, {"step": "cyclo[CH2CHCHCHCHCH]* → C6H6* + H*", "times": "17/6", "rev-vdW-DF2": [-0.62, 0.47, 9.4, 10.1, 10.6], "r²SCAN+rVV10": [-0.7, 0.51, 9.0, 9.8, 10.3], "optB88-vdW": [-0.53, 0.53, 8.7, 9.5, 10.1], "RPBE": [-0.48, 0.55, 8.5, 9.4, 10.0], "bonds_at_the_saddle": "C–H 1.60 Å", "log10_prefactor": 14.2}, {"step": "C6H6* → C6H6(g)", "times": "17/6", "values": "as above"}, {"step": "CH2CC* → CH2C* + C*", "rev-vdW-DF2": [-0.57, 1.02, 2.2, 4.1, 5.4], "r²SCAN+rVV10": [-0.69, 1.01, 2.3, 4.1, 5.4], "optB88-vdW": [-0.57, 1.03, 2.1, 4.0, 5.3], "RPBE": [-0.53, 1.03, 2.1, 4.0, 5.3], "bonds_at_the_saddle": "C–C 2.02 Å", "log10_prefactor": 13.1}, {"step": "CCHC* → CHC* + C*", "times": "1/3", "rev-vdW-DF2": [-0.33, 0.91, 4.3, 5.9, 7.1], "r²SCAN+rVV10": [-0.47, 0.86, 4.7, 6.3, 7.4], "optB88-vdW": [-0.3, 0.95, 3.9, 5.6, 6.8], "RPBE": [-0.27, 0.96, 3.7, 5.5, 6.7], "bonds_at_the_saddle": "C–C 1.90 Å", "log10_prefactor": 13.9}, {"step": "CH2C* + H* → CH2CH*", "times": "2", "rev-vdW-DF2": [0.52, 0.62, 6.5, 7.7, 8.5], "r²SCAN+rVV10": [0.57, 0.66, 6.1, 7.3, 8.2], "optB88-vdW": [0.5, 0.62, 6.5, 7.7, 8.5], "RPBE": [0.49, 0.6, 6.7, 7.8, 8.6], "bonds_at_the_saddle": "C–H 1.52 Å", "log10_prefactor": 13.1}, {"step": "CH2CH* + H* → C2H4*", "times": "2", "rev-vdW-DF2": [0.31, 0.59, 6.7, 7.9, 8.7], "r²SCAN+rVV10": [0.35, 0.62, 6.4, 7.6, 8.4], "optB88-vdW": [0.27, 0.59, 6.7, 7.9, 8.7], "RPBE": [0.28, 0.58, 6.8, 8.0, 8.7], "bonds_at_the_saddle": "C–H 1.57 Å", "log10_prefactor": 13.1}, {"step": "C2H4* → C2H4(g)", "times": "2", "rev-vdW-DF2": [1.45, 1.45, 1.4, 4.1, 6.0], "r²SCAN+rVV10": [1.72, 1.72, -1.5, 1.7, 3.9], "optB88-vdW": [1.28, 1.28, 3.3, 5.6, 7.3], "RPBE": [0.53, 0.53, 11.2, 12.2, 12.9], "log10_prefactor": 16.9}, {"step": "CHC* + H* → C2H2*", "times": "2/3", "rev-vdW-DF2": [0.07, 0.75, 5.4, 6.8, 7.8], "r²SCAN+rVV10": [0.15, 0.8, 4.9, 6.4, 7.5], "optB88-vdW": [0.02, 0.75, 5.4, 6.9, 7.8], "RPBE": [0.01, 0.74, 5.5, 6.9, 7.9], "bonds_at_the_saddle": "C–H 1.59 Å", "log10_prefactor": 13.4}, {"step": "C2H2* → 2 CH*", "times": "2/3", "rev-vdW-DF2": [-0.42, 0.8, 4.8, 6.2, 7.2], "r²SCAN+rVV10": [-0.53, 0.82, 4.5, 6.0, 7.0], "optB88-vdW": [-0.45, 0.78, 5.0, 6.3, 7.3], "RPBE": [-0.38, 0.79, 4.9, 6.3, 7.3], "bonds_at_the_saddle": "C–C 2.09 Å", "log10_prefactor": 13.2}, {"step": "CH* + C* → CHC*", "times": "4/3", "values": "as above"}, {"step": "CHC* + H* → CH2C*", "rev-vdW-DF2": [0.1, 0.9, 3.8, 5.4, 6.6], "r²SCAN+rVV10": [0.18, 0.94, 3.3, 5.1, 6.3], "optB88-vdW": [-0.03, 0.91, 3.7, 5.4, 6.6], "RPBE": [-0.05, 0.89, 3.9, 5.6, 6.8], "bonds_at_the_saddle": "C–H 1.48 Å", "log10_prefactor": 13.4}]}]}, "competing_reactions": {"fastest_steps_of_each_reactant_and_ligand": {"Ru(C6H6)(tmm)*": [{"step": "Ru(C6H6)(tmm)* → Ru(CH2C(CH)CH2)(C6H6)* + H*", "values": "as above"}, {"step": "Ru(C6H6)(tmm)* → Ru(cyclo[CCHCHCHCHCH])(tmm)* + H*", "rev-vdW-DF2": [-3.18, 0.7, 6.6, 7.6, 8.3], "r²SCAN+rVV10": [-3.56, 0.69, 6.6, 7.7, 8.4], "optB88-vdW": [-2.86, 0.78, 5.7, 6.9, 7.7], "RPBE": [-1.95, 0.75, 6.0, 7.2, 8.0], "bonds_at_the_saddle": "C–H 1.60 Å", "log10_prefactor": 13.7}, {"step": "Ru(C6H6)(tmm)* → Ru(tmm)* + C6H6*", "note": "Its top isn't a converged saddle, but is held where a learned potential's was.", "rev-vdW-DF2": [-2.85, -0.3, 1.8, 3.3], "r²SCAN+rVV10": [-3.17, 1.17, 0.1, 2.2, 3.6], "optB88-vdW": [-2.63, 1.16, 0.2, 2.2, 3.6], "RPBE": [-1.77, 1.18, 0.0, 2.0, 3.5], "log10_prefactor": 12.4}, {"step": "Ru(C6H6)(tmm)* → Ru(C6H6)(tmm)(g)", "rev-vdW-DF2": [1.74, 1.74, -1.8, 1.4, 3.5], "r²SCAN+rVV10": [2.09, 2.09, -5.6, -1.8, 0.9], "optB88-vdW": [1.64, 1.64, -0.8, 2.2, 4.3], "RPBE": [-0.19, 0.0, 13.0, 13.1, 13.1], "log10_prefactor": 16.6}], "chd*": [{"step": "chd* → cyclo[CH2CHCHCHCHCH]* + H*", "values": "as above"}, {"step": "chd* → chd(g)", "rev-vdW-DF2": [2.48, 2.48, -8.4, -3.8, -0.6], "r²SCAN+rVV10": [2.89, 2.89, -12.8, -7.4, -3.7], "optB88-vdW": [2.29, 2.29, -6.4, -2.1, 0.8], "RPBE": [0.72, 0.72, 10.3, 11.7, 12.6], "log10_prefactor": 18.0}], "tmm*": [{"step": "tmm* → CH2C(CH)CH2* + H*", "rev-vdW-DF2": [0.2, 0.77, 6.4, 7.6, 8.4], "r²SCAN+rVV10": [0.14, 0.75, 6.6, 7.7, 8.5], "optB88-vdW": [0.34, 0.91, 5.0, 6.4, 7.4], "RPBE": [0.33, 0.88, 5.2, 6.6, 7.6], "bonds_at_the_saddle": "C–H 1.60 Å", "log10_prefactor": 14.4}], "C6H6*": [{"step": "C6H6* → cyclo[CCHCHCHCHCH]* + H*", "rev-vdW-DF2": [0.28, 0.84, 5.3, 6.6, 7.6], "r²SCAN+rVV10": [0.26, 0.86, 5.0, 6.4, 7.4], "optB88-vdW": [0.35, 0.9, 4.6, 6.1, 7.1], "RPBE": [0.34, 0.89, 4.7, 6.2, 7.2], "bonds_at_the_saddle": "C–H 1.66 Å", "log10_prefactor": 14.0}, {"step": "C6H6* → C6H6(g)", "values": "as above"}]}, "the_precursor_alone": {"about": "One dose and purge of the precursor on the clean face at 400 °C, in rev-vdW-DF2's simulation.", "gases_given_off_less_taken_up_per_nm2": {"H2(g)": 7.4, "Ru(C6H6)(tmm)(g)": -2.1, "C6H6(g)": 0.92}, "left_on_each_nm2": {"CCHC*": 5.3}, "one_of_its_routes": "Ru(C6H6)(tmm)(g) → Ru(s) + C6H6(g) + 4/3 CCHC* + 7/3 H2(g)", "steps": [{"step": "Ru(C6H6)(tmm)(g) → Ru(C6H6)(tmm)*", "values": "as above"}, {"step": "Ru(C6H6)(tmm)* → Ru(CH2C(CH)CH2)(C6H6)* + H*", "values": "as above"}, {"step": "Ru(CH2C(CH)CH2)(C6H6)* → Ru(C6H6)* + CH2C(CH)CH2*", "values": "as above"}, {"step": "Ru(C6H6)* → Ru* + C6H6*", "values": "as above"}, {"step": "C6H6* → C6H6(g)", "values": "as above"}, {"step": "CH2C(CH)CH2* → CH2C(C)CH2* + H*", "values": "as above"}, {"step": "CH2C(C)CH2* → CH2C(C)CH* + H*", "values": "as above"}, {"step": "CH2C(C)CH* → CH2CC* + CH*", "times": "1/3", "values": "as above"}, {"step": "CH2C(C)CH* → CH2C(C)C* + H*", "times": "2/3", "values": "as above"}, {"step": "CH2C(C)C* → CH2CC* + C*", "times": "2/3", "values": "as above"}, {"step": "CH2CC* → CH2C* + C*", "values": "as above"}, {"step": "CH2C* → CHC* + H*", "rev-vdW-DF2": [-0.1, 0.81, 6.2, 7.5, 8.4], "r²SCAN+rVV10": [-0.18, 0.77, 6.6, 7.8, 8.7], "optB88-vdW": [0.03, 0.94, 4.8, 6.3, 7.4], "RPBE": [0.05, 0.93, 4.9, 6.4, 7.4], "bonds_at_the_saddle": "C–H 1.48 Å", "log10_prefactor": 14.6}, {"step": "CH* + C* → CHC*", "times": "1/3", "values": "as above"}, {"step": "CHC* + C* → CCHC*", "times": "4/3", "values": "as above"}, {"step": "2 H* → H2*, with no saddle by assumption", "times": "7/3", "values": "as above"}, {"step": "H2* → H2(g)", "times": "7/3", "values": "as above"}, {"step": "Ru* → Ru(s)", "values": "as above"}]}, "by_thermodynamics": {"about": "Each reactant's most favourable overall reaction by itself or with the film, whatever its rate, among the calculated solids and this network's gases, by rev-vdW-DF2's free energy at 300 °C.", "Ru(C6H6)(tmm)": {"reaction": "Ru(C6H6)(tmm)(g) → Ru(s) + 7 C(s) + 3 CH4(g)", "electronic energy, and free energy at 200, 300 and 400 °C with each gas at 1 bar, in eV": {"rev-vdW-DF2": [-5.36, -6.56, -6.78, -6.99], "r²SCAN+rVV10": [-5.51, -6.7, -6.93, -7.14], "optB88-vdW": [-5.46, -6.66, -6.89, -7.1], "RPBE": [-4.43, -5.63, -5.85, -6.06]}, "agreement": "The functionals agree on the sign at 300 °C, where they differ by up to 1.08 eV, or 16% of its mean size."}, "chd": {"reaction": "chd(g) → 4 C(s) + 2 CH4(g)", "electronic energy, and free energy at 200, 300 and 400 °C with each gas at 1 bar, in eV": {"rev-vdW-DF2": [-2.61, -3.19, -3.29, -3.38], "r²SCAN+rVV10": [-2.76, -3.33, -3.44, -3.53], "optB88-vdW": [-2.65, -3.22, -3.32, -3.42], "RPBE": [-2.14, -2.71, -2.81, -2.91]}, "agreement": "The functionals agree on the sign at 300 °C, where they differ by up to 0.63 eV, or 20% of its mean size."}}, "decomposition_in_the_gas": {"method": "Single points in Gaussian bases in our DFT code, on PBE0-D3(BJ) structures, for the single steps that a search with the learned potential OrbMol-v2 found likeliest. Saddles have transition-state theory's rates, and bonds that break without one a ceiling, from rejoining at every collision. The rates are for 10 Pa of the vapour in 100 Pa of N2, and are forward ones alone, so less is lost where the products rejoin. Surfaces, chains and routes of several steps aren't counted, and can be far faster. Against 5 measured rates of silanes' and aluminium alkyls' eliminations at high pressure, the rates were off by a mean factor of 18.1 in ωB97M-V, 19.8 in PBE0-D3(BJ) and 86.0 in r²SCAN-D4. As free-energy barriers, in ωB97M-V, 8 differences between them of over 0.2 eV (0.68 on average) were 29% off, and 100% had the right sign. So ωB97M-V missed our pass mark (tenfold, with differences under 50% off and 85% right in sign). No transition metal's rate was checked, nor the slowing at low pressure. These rates aren't in the simulation.", "Ru(C6H6)(tmm)": {"fastest_at_400_°C": "Ru(C6H6)(tmm) → Ru(tmm) + C6H6", "doubts": ["Some of these results are doubtful; see the notes after them."], "log10 of a ceiling on the calculated channels' forward rate per second at 200, 300 and 400 °C": {"ωB97M-V": [-11.8, -6.5, -2.8], "PBE0-D3(BJ)": [-12.4, -7.0, -3.2], "r²SCAN-D4": [-13.9, -8.2, -4.2], "ωB97M(2)": [-18.7, -12.2, -7.6], "CCSD(T)": [-16.1, -10.0, -5.8]}, "notes_on_the_results": {"doubts": ["ωB97M-V's energy of Ru(C6H6)(tmm) → Ru(tmm) + C6H6 is 39 kJ/mol below CCSD(T)'s 324 (both electronic), so the main value is unsure.", "The energy of Ru(C6H6)(tmm) → Ru(tmm) + C6H6 by ωB97M(2) lies 44 kJ/mol outside the other functionals' 285 to 304 (all electronic). Either side may be wrong."]}}, "chd": {"fastest_at_400_°C": "chd → cyclo[CH2CHCHCHCHCH] + H", "doubts": ["A molecule with a ring or a multiple bond often falls apart fastest by a shift of hydrogen, a retro-ene step or its ring's opening, which the total lacks."], "log10 of a ceiling on the calculated channels' forward rate per second at 200, 300 and 400 °C": {"ωB97M-V": [-17.9, -11.9, -7.6], "PBE0-D3(BJ)": [-15.8, -10.2, -6.2], "r²SCAN-D4": [-14.8, -9.3, -5.4], "ωB97M(2)": [-18.4, -12.3, -7.9], "CCSD(T)": [-18.5, -12.3, -8.0]}}}}, "simulated_growth": {"about": "Simulated every 25 °C. Growth is the metal's atoms a nm² in the last cycle, and counts from 0.15. It's unlimited, as in chemical vapour deposition, if it's over 30 or if a dose of the precursor by itself still deposits over a quarter as much after 200 to 1,900 s of it, on the shared steps, which lack any traps or routes that this cycle's add. That deposit may then still be changing, by tenfold or more. What one reactant deposits otherwise is named at about that share, and etching is a net loss of the metal. Such rates assume an endless supply of gas. Self-limited growth needn't be saturated, since the cycle may clear the residues that stop a reactant by itself. A window is where growth is self-limited, the metal's share of the deposit is within 9 at.% of the film's, the precursor doesn't go on depositing with its residues, and no foreign solid is named. One is named only if it's favoured at the end of every dose (in unlimited growth, of the precursor's), among the elements and the incomplete set of compounds, nearly all binary, that were calculated. The face also has to hold over one atom a nm² of each of its foreign elements, even if only in whole ligands, so a solid may be favoured within a window too. Of several, the one that gains most for each of its atoms is named, though another may be more stable. All four functionals put every checked deposition from a halide, a carbonyl or RuO4 too far uphill, by about half of its enthalpy's mean size, so a lack of growth, or etching, may be false even where they agree.", "doubt": "The precursor's carbon has no sink in the model's main runs, so any that stays shuts the face, and limits the growth by assumption. A lack of deposition by the precursor alone, or a window's upper end, is therefore no sign that it's stable. In the other limit, if its carbon can also become graphite with no barrier, which may be too easy, the precursor alone first goes on depositing at 275 °C in rev-vdW-DF2. Only bare C atoms and chains become graphite, so any other fragments can jam the face, and delay that by over 100 K.", "rev-vdW-DF2": {"outcomes": {"50 to 275 °C": "no growth of Ru, with solid C favoured", "300 to 325 °C": "self-limited growth, with solid C favoured", "350 to 650 °C": "no growth of Ru, with solid C favoured"}, "°C": [100, 150, 200, 250, 300, 350, 400], "Ru in a cycle": [0.0063, 0, 0, 0, 0.21, 0.1, 0], "Ru from the precursor alone, with no sink for its carbon": [0, 0, 0, 0, 0, 0, 0], "Ru from the precursor alone, if its residues can form solids, and its carbon graphite, with no barrier": [0, 0, 0.0085, 0, 5.3, 26, 970], "earlier_cycles_that_did_grow_where_the_last_doesn't,_if_ten_or_more": {"125 °C": 16, "150 °C": 20, "175 °C": 23, "200 °C": 22, "225 °C": 12}, "where_the_layer_swings_from_cycle_to_cycle_so_that_the_last_ones'_mean_is_given": "400 °C", "C left in broken ligands by its first dose": [14, 14, 14, 15, 15, 16, 16], "at_275_°C_where_the_cycles_give_no_growth": {"left_on_each_nm2": {"CCHC*": 4.7, "CCHCHC*": 0.23, "CH2CC*": 0.091, "CCHCHCCHC*": 0.055}, "most_limiting_step": "chd(g) → chd*, in the dose and purge of chd. Its barrier on the bare face is 0.00 eV. Made ten times faster both ways, it raises the growth a few cycles later from 0.062 to 0.76, the most of 29 tried that pile up no residue. Over the last 20 of 200 more cycles the mean growth is 0.76 with that haste, and 0.062 without."}}, "r²SCAN+rVV10": {"outcomes": {"50 to 250 °C": "no growth of Ru, with solid C favoured", "275 to 350 °C": "self-limited growth, with solid C favoured", "375 to 650 °C": "no growth of Ru, with solid C favoured"}, "°C": [100, 150, 200, 250, 300, 350, 400], "Ru in a cycle": [0, 0, 0, 0, 0.48, 0.2, 0.11], "Ru from the precursor alone, with no sink for its carbon": [0, 0, 0, 0, 0, 0, 0], "Ru from the precursor alone, if its residues can form solids, and its carbon graphite, with no barrier": [0, 0, 0, 2.9, 4.7, 5.8, 29], "earlier_cycles_that_did_grow_where_the_last_doesn't,_if_ten_or_more": {"175 °C": 17, "200 °C": 12, "225 °C": 12, "250 °C": 11}, "C left in broken ligands by its first dose": [13, 12, 12, 14, 15, 15, 16], "at_250_°C_where_the_cycles_give_no_growth": {"left_on_each_nm2": {"CCHC*": 3.5, "CCHCHC*": 0.69, "CCHCHCCHC*": 0.34, "CH2CC*": 0.21}, "most_limiting_step": "None was found within a few cycles, but making CH3CHCH* + H* → CH3CHCH2* ten times faster both ways helps later. Over the last 20 of 200 more cycles the mean growth is 0.00063 with that haste, and 0.00013 without. No other step was followed so long."}}, "optB88-vdW": {"outcomes": {"50 to 650 °C": "no growth of Ru, with solid C favoured"}, "°C": [100, 150, 200, 250, 300, 350, 400], "Ru in a cycle": [0.014, 0, 0, 0, 0.0054, 0, 0], "Ru from the precursor alone, with no sink for its carbon": [0, 0, 0, 0, 0, 0, 0], "Ru from the precursor alone, if its residues can form solids, and its carbon graphite, with no barrier": [0, 0, 0, 0, 5.0, 80, 2200], "still_changing_in_the_last_cycle": "100 °C", "earlier_cycles_that_did_grow_where_the_last_doesn't,_if_ten_or_more": {"100 °C": 19, "125 °C": 12, "150 °C": 13, "175 °C": 13, "200 °C": 11}, "where_the_layer_swings_from_cycle_to_cycle_so_that_the_last_ones'_mean_is_given": "350 to 400 °C", "C left in broken ligands by its first dose": [15, 14, 15, 15, 15, 16, 16], "at_400_°C_where_the_cycles_give_no_growth": {"left_on_each_nm2": {"CCHC*": 5.2}}}, "RPBE": {"outcomes": {"50 to 100 °C": "no growth of Ru", "125 to 650 °C": "no growth of Ru, with solid C favoured"}, "°C": [100, 150, 200, 250, 300, 350, 400], "Ru in a cycle": [0, 0, 0, 0, 0, 0, 0], "Ru from the precursor alone, with no sink for its carbon": [0, 0, 0, 0, 0, 0, 0], "Ru from the precursor alone, if its residues can form solids, and its carbon graphite, with no barrier": [0, 0, 0, 0, 0, 0, 0], "C left in broken ligands by its first dose": [0, 0, 0, 0, 0.012, 0.025, 0.049], "at_400_°C_where_the_cycles_give_no_growth": {"left_on_each_nm2": {"C*": 3.3, "CCHC*": 0.48, "C2*": 0.31}, "most_limiting_step": "The face is still slowly filling with C, of which the doses remove less than they bring."}}, "rev-vdW-DF2, if every adsorbate crowds every other": {"50 to 650 °C": "no growth of Ru, with solid C favoured"}}, "one_simulated_cycle": {"about": "Cycle 11 of rev-vdW-DF2's simulation at 325 °C, on each nm². Only the largest amounts are given.", "doses": [{"dose": "Ru(C6H6)(tmm)", "gases_given_off_less_taken_up": {"H2(g)": 0.27, "Ru(C6H6)(tmm)(g)": -0.16, "C6H6(g)": 0.15}, "left_after_its_purge": {"CCHC*": 5.1, "CH2CC*": 0.14}}, {"dose": "chd", "gases_given_off_less_taken_up": {"chd(g)": -9000000, "C6H6(g)": 9000000, "H2(g)": 9000000, "C2H4(g)": 0.27, "CH3CHCH2(g)": 0.076, "CH4(g)": 0.072, "cyclo[CH2CH2CH2CH2CHCH](g)": 0.025}, "left_after_its_purge": {"CCHC*": 4.9, "C*": 0.26}}]}, "simulated_window_up_to_400_°C": {"rev-vdW-DF2": "none", "r²SCAN+rVV10": "none", "optB88-vdW": "none", "RPBE": "none", "agreement": "No functional has one.", "rev-vdW-DF2, if every adsorbate crowds every other": "none", "self-limited growth, without the window's other conditions": {"rev-vdW-DF2": "300 to 325 °C", "r²SCAN+rVV10": "275 to 350 °C", "optB88-vdW": "none", "RPBE": "none"}}}